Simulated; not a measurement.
{"formula": "Ge2Nb2O7", "space_group": "P2_1", "property": "refractive index and optical absorption", "method": {"name": "r²SCAN by independent particles, moved to HSE06's gap, without excitons, local fields, phonons or spin–orbit coupling", "program": "dft", "known_error": "In our tests on 54 crystals with direct gaps over 1.2 eV, it missed the refractive index measured below the gap by 3% on average, while Abbe numbers were about a quarter too high, and absorption near the edge was often only half the measured."}, "notes": ["The onsets share the error of HSE06's gap. In our tests on 25 oxides of early transition metals to which it gave 2 to 4 eV, HSE06 missed the measured gap, mostly an edge of absorption, by 0.4 eV on average, and was usually too wide.", "The remaining notes are on the crystal's structure and ground state.", "The gap in r²SCAN is typically 20 to 30% too narrow, by our tests."], "structure": {"cell": {"a": 7.908, "b": 5.698, "c": 13.452, "beta": 95.82}, "sites": [["Ge", "2a", 0.0774, 0, 0.0715], ["Ge", "2a", 0.1923, 0.6102, 0.3586], ["Ge", "2a", 0.3247, 0.1286, 0.5958], ["Ge", "2a", 0.3538, 0.5101, 0.9293], ["Nb", "2a", 0.0302, 0.5525, 0.6111], ["Nb", "2a", 0.088, 0.0291, 0.8146], ["Nb", "2a", 0.4249, 0.5402, 0.1739], ["Nb", "2a", 0.4659, 0.0509, 0.3753], ["O", "2a", 0.0007, 0.2704, 0.487], ["O", "2a", 0.0365, 0.7366, 0.7253], ["O", "2a", 0.0373, 0.2161, 0.6887], ["O", "2a", 0.0429, 0.8585, 0.9389], ["O", "2a", 0.117, 0.3212, 0.8929], ["O", "2a", 0.1957, 0.5865, 0.21], ["O", "2a", 0.2236, 0.9557, 0.3818], ["O", "2a", 0.276, 0.4787, 0.6078], ["O", "2a", 0.3141, 0.9937, 0.8087], ["O", "2a", 0.3675, 0.3721, 0.0581], ["O", "2a", 0.4493, 0.2485, 0.2711], ["O", "2a", 0.4638, 0.2357, 0.4909], ["O", "2a", 0.4762, 0.8125, 0.1086], ["O", "2a", 0.4804, 0.725, 0.3167]], "relaxed_in": "r²SCAN", "starting_structure": "a calculated one from the Alexandria database"}, "values": {"refractive_index_at_long_wavelengths": 2.3, "electronic_permittivity": 5.28, "refractive_index_at_589_nm": 2.42, "refractive_index_at_589_nm_by_polarisation": {"at 17° from a": 2.36, "along b": 2.4, "at 11° from c": 2.49}, "birefringence_at_long_wavelengths": 0.112, "birefringence_at_589_nm": 0.137, "abbe_number": null, "onset_of_direct_absorption_at_1_per_μm_eV": 3.06, "onset_above_band_gap_eV": 0.36, "onset_of_direct_absorption_at_10_per_μm_eV": 3.42, "direct_absorption_at_589_nm_per_μm": 0, "efficiency_of_an_ideal_solar_cell_0.5_μm_thick_by_direct_absorption_percent": 4.0}, "ground_state": {"method": "r²SCAN", "program": "dft", "energy_above_hull_meV_per_atom": 125, "magnetic_order": "none"}, "notes_on_the_results": {"notes": ["Every transition is moved up by 0.64 eV, which makes the least direct gap 2.72 eV, as in HSE06. That is also its band gap, to within 0.02 eV.", "The transition across r²SCAN's least direct gap, at Γ, is forbidden or nearly so: its Kane energy 2|p|²/m is under 0.01 eV. The first transition at that point whose mean Kane energy is 1 eV or more lies 2.29 eV higher.", "Direct absorption that is under 1 per μm, but can still matter in a thick piece, begins at the least direct gap of 2.72 eV.", "The polarisations' onsets lie close together: their spread, from where one reaches 1 per μm to where all do, is 0.04 eV.", "Up to 10 eV, the mean ε₂, smoothed by 0.1 eV, has peaks of 3.1 at 3.7 eV and 7.6 at 6.3 eV.", "The mean index rises by 0.1099 from 656 to 486 nm, for an Abbe number of 12.9, which doesn't count, since the crystal absorbs at or near those wavelengths.", "Sunlight (AM1.5G) offers 4.0 mA/cm² above the band gap of 2.70 eV, of which a film 500 nm thick on a mirror, with no reflection at its front, absorbs 1.8. With only the radiative loss of a perfect absorber with that gap, a film's efficiency would be 4.0%."]}, "run_times": {"this_property": ["HSE06 single point with band energies (44 atoms, 18 k-points, bands at 6 k-points): 50 s on 32 vCPUs (AMD EPYC).", "r²SCAN single point with independent-particle optics (44 atoms, 32 k-points, 16-point k-mesh for the optics, 362 bands, k·p interpolation between the k-points): 70 s on 16 vCPUs (AMD EPYC).", "r²SCAN single point with independent-particle optics (44 atoms, 32 k-points, 1 k-point for the optics, 102 empty bands): 62 s on 16 vCPUs (AMD EPYC).", "Together these used 62 vCPU-minutes."]}}